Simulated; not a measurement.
{"formula": "Sc2NiIr", "space_group": "P4/mmm", "property": "optical response and colour of a metal", "method": {"name": "r²SCAN", "program": "dft", "known_error": "In our tests on 21 metals, its reflectance near 633 nm missed the measured one by 4 percentage points in the median, but by 19 to 28 in copper, TiN and AuAl₂, and in an earlier test by 38 in VN."}, "notes": ["The spectrum is that of independent particles, without local fields or spin–orbit coupling. The free electrons' damping isn't calculated, but taken as 0.1 eV. The transitions between bands are smeared by 0.1 eV, and their lifetimes, which would smooth peaks and dips, are left out.", "A reflectance is a flat surface's at normal incidence, and the colour is that of its mirror reflection in daylight. They and ε are means over polarisations. The film is free-standing and has that mean ε, and the sunlight is AM1.5G. The sphere is far smaller than the wavelength, and a value for a range is a mean over photon energy. The dip is the lowest clear local minimum from 390 to 750 nm, and its place is only rough.", "The lowest plasmon is taken as the first energy at which ε₁ rises through zero with an ε₂ under 2, or under 5 if that zero is sharp. The strongest peak of energy loss can lie far higher. Over 8 eV ε₁ often grazes zero, so the plasmon can be many eV wide, and another zero could have counted. Its energy hasn't been tested against measurement."], "values": {"unscreened_plasma_energy_of_free_electrons_eV": 5.2, "least_unscreened_plasma_energy_over_polarisations_eV": 4.51, "polarisation_of_plasmon_and_onset": "along c", "lowest_plasmon_eV": 13.34, "interband_onset_eV": null, "reflectance_percent": {"450 nm": 34, "550 nm": 37, "633 nm": 52, "650 nm": 55}, "permittivity_at_633_nm": {"ε1": -4.0, "ε2": 9.2}, "dip_in_reflectance": {"wavelength_nm": 490, "reflectance_percent": 31}, "interband_ε2": {"0.5 eV": 44, "0.75 eV": 49, "1 eV": 37, "1.25 eV": 26, "1.5 eV": 15, "2 eV": 8.6, "3 eV": 8.9, "5 eV": 13}, "plasmonic_quality_−ε1/ε2_at_633_nm": 0.44, "colour_CIELAB": {"L*": 69, "a*": 11, "b*": 8, "C*": 14}, "sunlight_absorbed_by_an_opaque_piece_percent": 41, "daylight_through_a_10_nm_film_percent": 47, "width_of_hyperbolic_range_eV": 0.0, "absorption_of_a_small_sphere_in_water_um2_per_um3": {"400 to 700 nm": 21, "700 to 1350 nm": 5.7}, "mean_interband_ε2_from_800_to_2500_nm": 34}, "structure": {"cell": {"a": 3.159, "c": 6.463}, "sites": [["Sc", "2g", 0, 0, 0.2456], ["Ni", "1c", 0.5, 0.5, 0], ["Ir", "1d", 0.5, 0.5, 0.5]], "relaxed_in": "r²SCAN", "starting_structure": "a calculated one from the Open Quantum Materials Database"}, "ground_state": {"method": "r²SCAN", "program": "dft", "energy_above_hull_meV_per_atom": 30, "magnetic_order": "none"}, "notes_on_the_results": {"notes": ["The free electrons' plasma energy is 5.20 eV (4.5 across c and 6.4 along c). The plasmon is given for light polarised along c, where the crystal conducts best. That polarisation's ε₁ first rises through zero at 2.17 eV, but with an ε₂ of 6.3 that is too damped to count as a plasmon. The lowest zero that is sharp, or has little loss, is the plasmon at 13.34 eV.", "Up to 8 eV, the mean ε₂ of the transitions between bands has a local peak of 16 at 4.0 eV. For light polarised along c, the ε₂ of the transitions between bands is already over 1 at 0.3 eV, the lowest energy that is looked at, so no onset is given. A clear window, in which it stays under 1 just above the plasmon, is looked for only where the plasmon lies under 5 eV.", "At 633 nm, depending on the polarisation, it reflects 54% across c and 49% along c, a contrast of 4 points by the unrounded values.", "Between 0.5 and 5 eV, a small sphere of it in water absorbs with its most prominent peak at 2.12 eV, where its cross-section for each volume is 26 μm² per μm³ and ε is −0.65 + 6.2i for the polarisation that absorbs most. By 5 eV that cross-section has risen further, to 40. The sphere's plasmon needs ε₁ near −3.5 and a small ε₂.", "From 4.22 eV to 4.98 eV, ε₁ is negative for one polarisation and positive for another, and that is the widest of several such stretches. But to count as hyperbolic it has to be larger in size than ε₂ in both, and no such range is 0.05 eV wide. Within that stretch it comes nearest at 4.63 eV, where ε is −1.5 + 14i across c and 1.8 + 16i along c.", "The remaining notes are on the crystal's structure and ground state.", "The crystal lies 30 meV per atom above another structure of this formula, one from the Materials Project in space group Fm-3m."]}, "run_times": {"this_property": ["r²SCAN single point with independent-particle optics (4 atoms, 968 k-points, 484-point k-mesh for the optics, 71 bands, k·p interpolation between the k-points): 47 s on 4 vCPUs (Intel Xeon)."]}}